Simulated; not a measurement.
{"formula": "BaIrO3", "space_group": "Pm-3m", "property": "sound speeds, the Debye temperature, and rough estimates of the thermal conductivity", "method": {"name": "Christoffel's equation for sound, starting from the crystal as relaxed in rVV10", "program": "VASP 6.6.1", "run_in": "rVV10", "by_quantity": ["Debye temperature, longitudinal speed of sound, transverse speed of sound: rVV10, from the elastic constants"], "in_general": "The elastic constants, from strained cells in the ground state's own method, give the speeds and the Debye temperature. Cahill's model gives the conductivity of a glass, and Slack's formula a rough one for the crystal, with no scattering calculated and the anharmonicity guessed from Poisson's ratio. In our test on 51 measured crystals, with r²SCAN's elastic constants, Slack's was typically off by a factor of 2.6, either way. The ground state's own program gives the stresses. Our own scripts fit the elastic constants to them, and apply the published formulas."}, "structure": {"cell": {"a": 4.086}, "sites": [["Ba", "1a", 0, 0, 0], ["Ir", "1b", 0.5, 0.5, 0.5], ["O", "3c", 0, 0.5, 0.5]], "relaxed_in": "rVV10", "starting_structure": "a calculated one from the Materials Project"}, "values": {"longitudinal_sound_speed_of_a_polycrystal_in_km/s": 5.17, "shear_sound_speed_of_a_polycrystal_in_km/s": 2.59, "Debye_mean_of_the_sound_speeds_in_km/s": 2.9, "highest_sound_speed_in_any_direction_in_km/s": 5.3, "lowest_sound_speed_in_any_direction_in_km/s": 2.34, "acoustic_impedance_of_a_polycrystal_in_MRayl": 47.5, "Debye_temperature_from_the_elastic_constants_in_K": 362, "least_lattice_thermal_conductivity_at_300_K_by_Cahill's_model_in_W/(m_K)": 0.9, "lattice_thermal_conductivity_at_300_K_by_Slack's_formula_in_W/(m_K)": null}, "notes_on_the_results": {"notes": ["Sound, from the elastic constants by VASP's rVV10: in a polycrystal 5.17 km/s lengthwise and 2.59 in shear, from a bulk modulus of 163 GPa, a shear modulus of 61.9 GPa and a density of 9.19 g/cm³. Its acoustic impedance is 47.5 MRayl.", "The three waves' speeds in km/s are 5.00, 2.78 and 2.78 along a. Over all directions they range from 2.34 to 5.30.", "Debye temperature: 362 K, from a mean speed of 2.90 km/s, which is over the single crystal's directions and weights the slowest waves most.", "Cahill's model gives 0.90 W/(m K) at 300 K for the conductivity that its lattice would have as a glass, which is roughly the least that it could have.", "In rVV10 it is a metal, whose electrons carry and scatter heat, so Slack's estimate is left out."]}, "run_times": {"this_calculation": ["The learned potential PET-OMat, finite-difference Hessian to precondition DFT's relaxation, 2 runs (5 atoms): 1 s each on 4 vCPUs (AMD EPYC).", "VASP, rVV10 relaxation in a fixed cell for the elastic constants, 2 runs (5 atoms, 17×17×17 k-mesh, 1 step): 3.3 to 3.8 min each on 16 vCPUs (Intel Xeon).", "Together these used 1.9 vCPU-hours."]}}